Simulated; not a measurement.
{"formula": "Zr3NbAl2C2", "space_group": "P3m1", "property": "orbital make-up of the electronic states", "method": {"name": "r²SCAN, with Löwdin's projections of the states", "program": "our DFT code", "known_error": "In our tests on 61 crystals, our DFT code and VASP agreed within 0.05 eV on a centre and 1 point on a share nine times in ten, but another choice of orbitals often changes a share by 10 to 60% of itself, and typically moves a centre by 0.1 eV, or by 0.3 for an early metal's d and 0.7 for a metal's p."}, "notes": ["Our DFT code projects the states on free atoms' orbitals, made orthogonal by Löwdin's method, and our own script averages over energy, so counts and shares are approximate.", "A shell's centre is the mean energy of the middle 80% of its filled states, over all its element's atoms, and its marks are the means around their 10% and 90% points. Its count includes its share of the bonds, so a formally empty shell has one too.", "Energies are from the Fermi level, and states are counted down to −17 eV. A shell may have gaps between its marks, so its centre is a mean and needn't be a level. Weight in a distant band can pull a mark far out, and the centre too.", "Densities of states are of both spins, and are converged to about 5%, except beside narrow peaks and in dips. Those at the Fermi level are averaged over about 0.1 eV, so beside a steep edge they take in its tail.", "The rest of the states lies in shells that aren't named, such as most elements' outer s, or in no orbital, as between the atoms. Most metals' empty p shells aren't projected on, so their neighbours' counts and shares take in part of that weight."], "values": {"filled_shells": {"Zr 4d": {"electrons_per_atom": 2.9, "centre_eV": -2.36, "lower_mark_eV": null, "upper_mark_eV": -0.5}, "Nb 4d": {"electrons_per_atom": 4.1, "centre_eV": -2.73, "lower_mark_eV": null, "upper_mark_eV": -0.6}, "Al 3p": {"electrons_per_atom": 2.2, "centre_eV": -2.13, "lower_mark_eV": -5.7, "upper_mark_eV": -0.7}, "C 2p": {"electrons_per_atom": 3.2, "centre_eV": -3.4, "lower_mark_eV": -4.8, "upper_mark_eV": -2.0}}, "states_at_the_fermi_level_per_eV_per_atom": 0.37, "mean_states_per_eV_per_atom_in_ranges_from_the_fermi_level": {"−1.5 to 0 eV": 0.64, "−0.3 to 0 eV": 0.41, "0 to 0.3 eV": 0.27, "0 to 1.5 eV": 0.35}, "shares_at_the_fermi_level_percent": {"Zr 4d": 54, "Nb 4d": 26, "Al 3p": 10, "C 2p": 3, "the rest": 7}, "states_at_the_fermi_level_per_eV_per_atom_of_its_element": {"Zr 4d": 0.54, "Nb 4d": 0.76, "Al 3p": 0.16, "C 2p": 0.038}}, "structure": {"cell": {"a": 3.257, "c": 14.434}, "sites": [["Zr", "1a", 0, 0, 0], ["Zr", "1a", 0, 0, 0.3315], ["Zr", "1b", "1/3", "2/3", 0.5099], ["Nb", "1b", "1/3", "2/3", 0.8275], ["Al", "1a", 0, 0, 0.6742], ["Al", "1b", "1/3", "2/3", 0.1656], ["C", "1c", "2/3", "1/3", 0.42], ["C", "1c", "2/3", "1/3", 0.9093]], "relaxed_in": "r²SCAN", "starting_structure": "a calculated one, made by putting other elements into a structure from the Materials Project or the Crystallography Open Database and relaxing it with the learned potential PET-OMat"}, "ground_state": {"method": "r²SCAN", "program": "our DFT code", "energy_above_hull_meV_per_atom": 66, "magnetic_order": "none"}, "notes_on_the_results": {"notes": ["Part of Zr 4d lies far down, among the s bands, which pull its lower mark down to −6.8 eV, so that isn't given as a value.", "Part of Nb 4d lies far down, among the s bands, which pull its lower mark down to −6.7 eV, so that isn't given as a value.", "Within 1.5 eV of the Fermi level the density of states, per eV and atom and averaged over about 0.1 eV, is highest (0.93) at −1.00 eV. It stays above half of that from −2.03 to −0.48 eV, which reaches beyond those 1.5 eV. Within 1.5 eV of the Fermi level it is lowest (0.24) at +0.25 eV."]}, "run_times": {"this_property": ["Our DFT code, r²SCAN single point with density of states (8 atoms, 507 k-points, 2,645-point k-mesh for the density of states): 18 s on 16 vCPUs (AMD EPYC)."]}}